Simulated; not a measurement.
{"formula": "C7H8Cl3N", "space_group": "P2_1/c", "property": "relaxed structure and formation energy", "method": {"name": "r²SCAN+rVV10", "program": "dft", "known_error": "On molecular and organic crystals with hydrogen in our tests, none with a Hubbard U, it put 14 formation energies 0.1 eV per atom below their measured enthalpies, and made volumes 5% too small, on average. Its competing phases and elements may have used any of our builds. Put on one zero, their energies agreed within 0.13 meV per atom in nine of ten, but about one magnetic run in fifty ended in another state."}, "notes": ["The hull is built from a list of measured and predicted phases of these elements, in the same method. Most of those were relaxed by a learned potential and then loosely by DFT, which in a few left the potential's cell as it was.", "The formation energy leaves out zero-point energy, which matters with so much hydrogen, and in our tests those of compounds rich in N–H bonds lay 0.06 to 0.19 eV per atom below their measured enthalpies.", "The cohesive energy is relative to free atoms, and not to free molecules.", "An organic compound can lie far above the hull and still keep, since its bonds change only over high barriers.", "The groups are judged by their atoms' distances, and leave out bonds to metals.", "A label such as C1 counts that element's sites, in the structure's order.", "The formation energy is relative to graphite, H₂ molecules, N₂ molecules and Cl₂ molecules.", "Our list of phases has no other structure of this formula, so none was compared.", "In a crystal of molecules, the gap in r²SCAN+rVV10 was typically 35 to 45% narrower than by G₀W₀ in our tests."], "structure": {"cell": {"a": 7.113, "b": 14.447, "c": 8.341, "beta": 98.11}, "sites": [["C", "4e", 0.01, 0.1751, 0.3341], ["C", "4e", 0.1034, 0.6047, 0.2385], ["C", "4e", 0.212, 0.1633, 0.4042], ["C", "4e", 0.2483, 0.72, 0.7047], ["C", "4e", 0.2937, 0.6226, 0.292], ["C", "4e", 0.3076, 0.6218, 0.6925], ["C", "4e", 0.3666, 0.7108, 0.2759], ["H", "4e", 0.0264, 0.1877, 0.9015], ["H", "4e", 0.0431, 0.537, 0.2529], ["H", "4e", 0.2097, 0.5815, 0.6075], ["H", "4e", 0.2779, 0.1076, 0.3448], ["H", "4e", 0.2903, 0.228, 0.4029], ["H", "4e", 0.3853, 0.5681, 0.3481], ["H", "4e", 0.4521, 0.6159, 0.664], ["H", "4e", 0.5137, 0.7262, 0.3207], ["N", "4e", 0.0659, 0.7405, 0.651], ["Cl", "4e", 0.218, 0.132, 0.615], ["Cl", "4e", 0.2275, 0.0987, 0.9969], ["Cl", "4e", 0.3064, 0.5696, 0.889]], "relaxed_in": "r²SCAN+rVV10", "before_relaxation": {"source": "a measured one from the Crystallography Open Database", "space_group": "P2_1/c", "cell": {"a": 7.217, "b": 14.605, "c": 8.499, "beta": 98.72}, "sites": [["C", "4e", 0.0031, 0.1765, 0.3311], ["C", "4e", 0.112, 0.6078, 0.2397], ["C", "4e", 0.2036, 0.1636, 0.4001], ["C", "4e", 0.2501, 0.718, 0.7074], ["C", "4e", 0.2997, 0.6266, 0.2919], ["C", "4e", 0.3076, 0.62, 0.6946], ["C", "4e", 0.3691, 0.714, 0.2765], ["H", "4e", 0.015, 0.1934, 0.893], ["H", "4e", 0.0632, 0.5483, 0.2524], ["H", "4e", 0.2182, 0.5878, 0.6132], ["H", "4e", 0.2603, 0.1149, 0.3417], ["H", "4e", 0.2742, 0.2211, 0.3916], ["H", "4e", 0.3807, 0.5794, 0.3384], ["H", "4e", 0.4341, 0.6164, 0.6635], ["H", "4e", 0.4973, 0.7272, 0.3129], ["N", "4e", 0.0693, 0.739, 0.6546], ["Cl", "4e", 0.2133, 0.1319, 0.6058], ["Cl", "4e", 0.2232, 0.1005, 0.9925], ["Cl", "4e", 0.3079, 0.5684, 0.8866]]}}, "values": {"formation_energy_eV_per_atom": -0.21, "energy_above_hull_meV_per_atom": 182, "cohesive_energy_eV_per_atom": 4.49, "band_gap_eV": 3.01, "gap_is_direct": false, "least_direct_gap_eV": 3.06, "density_g_per_cm3": 1.66, "volume_Å3_per_atom": 11.17, "magnetic_order": "none", "covalent_groups_of_non_metals_per_formula_unit": {"C7H8Cl2N": 1}, "dimensions_of_bonding": 0, "is_polar": false, "nearest_neighbours_Å": {"H–N": 1.06, "C–H": 1.08, "C–N": 1.35, "C–Cl": 1.81, "H–Cl": 2.0}, "neighbours": {"C1 and C4": "1 N at 1.35 Å and 2 C at 1.38 to 1.49 Å", "C2, C5 and C7": "1 H at 1.08 to 1.09 Å and 2 C at 1.38 to 1.39 Å (C–C–C 119 to 120°)", "C3 and C6": "2 H at 1.09 Å (111 to 112° apart), 1 C at 1.48 to 1.49 Å and 1 Cl at 1.81 Å (C–C–Cl 107 to 108°)", "H1": "1 N at 1.06 Å, facing 1 Cl at 2.00 Å (N–H···Cl 173°)", "H2, H3, H4, H5, H6, H7 and H8": "1 C at 1.08 to 1.09 Å", "N": "1 H at 1.06 Å and 2 C at 1.35 Å (C–N–C 123°)", "Cl1 and Cl3": "1 C at 1.81 Å", "Cl2": "1 H at 2.00 Å"}, "lowest_mixture_of_other_formulas": [{"formula": "NH4(HCl)3Cl", "space_group": "R3c", "share_of_atoms": 0.421, "formation_energy_eV_per_atom": -0.674, "structure_is_by_analogy": true}, {"formula": "C", "share_of_atoms": 0.342}, {"formula": "CH4", "space_group": "I-43m", "share_of_atoms": 0.132, "formation_energy_eV_per_atom": -0.258, "structure_is_from": "the Materials Project"}, {"formula": "NH4Cl", "space_group": "P-43m", "share_of_atoms": 0.105, "formation_energy_eV_per_atom": -0.706, "structure_is_from": "the Materials Project"}], "energy_above_that_mixture_meV_per_atom": 182}, "measured": ["Measured at 173 K: a = 7.217 Å, b = 14.605 Å, c = 8.499 Å and β = 98.72° (Lozano and Jones, Acta Crystallographica C, 2004; COD 2014108). The relaxed volume is 4.2% smaller. In the measured cell, the relaxed fractional coordinates put every atom but H within 0.08 Å of its measured place, and every H within 0.22 Å. A measured place of H is often rough, above all where it was found with X-rays, which hardly see H and put it too near the atom that it is bonded to."], "notes_on_the_results": {"notes": ["DFT reaches this structure both by itself and after a learned potential has taken the relaxation's first steps. No distortion of lower symmetry was looked for, except any that an order of spins or orbitals brings, so the crystal may be unstable against one.", "The strongest bonds, judged by their lengths, form separate C₇H₈NCl₂ groups and single Cl atoms, and the shortest contact between those is H–Cl at 2.00 Å. Between atoms other than H it is N–Cl at 3.06 Å.", "No moments survive from a start with parallel spins.", "The band gap is indirect, from Γ to the zone-boundary point k = (0.5, 0, 0). The least direct gap lies at the zone-boundary point k = (0.5, 0, 0). Here k is in the reciprocal axes of the conventional cell."]}, "run_times": {"relaxation_and_ground_state": ["The learned potential PET-MAD, first guess at the structure, which DFT may not use (76 atoms): 25 s on 4 vCPUs (Intel Xeon).", "r²SCAN+rVV10 single point, 2 runs (76 atoms, 12 k-points, spin-polarised): 13 to 15 s each on 16 vCPUs (AMD EPYC).", "r²SCAN+rVV10 relaxation, 4 runs (76 atoms): from 8 s (8 k-points, 4 steps) to 55 s (56 k-points, 2 steps) on 16 vCPUs, summing to 2.0 min.", "r²SCAN+rVV10 single point with band energies, 2 runs (76 atoms, 12 k-points): 17 s (bands at 30 k-points) and 22 s (bands at 49 k-points) on 16 vCPUs (AMD EPYC).", "Together these used 52 vCPU-minutes."]}}